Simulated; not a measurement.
{"formula": "In3BiTe", "space_group": "P2_1/m", "property": "optical response and colour of a metal", "method": {"name": "r²SCAN+rVV10", "program": "dft", "known_error": "In our tests on 21 metals, its reflectance near 633 nm missed the measured one by 4 percentage points in the median, but by 19 to 28 in copper, TiN and AuAl₂, and in an earlier test by 38 in VN."}, "notes": ["The spectrum is that of independent particles, without local fields or spin–orbit coupling. The free electrons' damping isn't calculated, but taken as 0.1 eV. The transitions between bands are smeared by 0.1 eV, and their lifetimes, which would smooth peaks and dips, are left out.", "A reflectance is a flat surface's at normal incidence, and the colour is that of its mirror reflection in daylight. They and ε are means over polarisations. The film is free-standing and has that mean ε, and the sunlight is AM1.5G. The sphere is far smaller than the wavelength, and a value for a range is a mean over photon energy. The dip is the lowest clear local minimum from 390 to 750 nm, and its place is only rough."], "caution": "The crystal's structure or ground state is in some doubt; see the notes after the results.", "structure": {"cell": {"a": 7.322, "b": 4.682, "c": 9.878, "beta": 109.85}, "sites": [["In", "2e", 0.0026, 0.25, 0.3947], ["In", "2e", 0.6281, 0.25, 0.6151], ["In", "2e", 0.7003, 0.25, 0.9808], ["Bi", "2e", 0.5499, 0.25, 0.29], ["Te", "2e", 0.0253, 0.25, 0.8273]], "relaxed_in": "r²SCAN+rVV10", "starting_structure": "a calculated one from the Alexandria database"}, "values": {"unscreened_plasma_energy_of_free_electrons_eV": null, "polarisation_of_plasmon_and_onset": "none, as they are those of the mean ε", "lowest_plasmon_eV": null, "interband_onset_eV": null, "reflectance_percent": {"450 nm": 57, "550 nm": 59, "633 nm": 59, "650 nm": 60}, "permittivity_at_633_nm": {"ε1": 2.1, "ε2": 31}, "dip_in_reflectance": {"wavelength_nm": 450, "reflectance_percent": 57}, "interband_ε2": {"0.5 eV": 13, "0.75 eV": 17, "1 eV": 27, "1.25 eV": 46, "1.5 eV": 45, "2 eV": 30, "3 eV": 18, "5 eV": 5.2}, "colour_CIELAB": {"L*": 81, "a*": -1, "b*": 2, "C*": 2}, "sunlight_absorbed_by_an_opaque_piece_percent": 41, "daylight_through_a_10_nm_film_percent": 15, "width_of_hyperbolic_range_eV": 0.0, "absorption_of_a_small_sphere_in_water_um2_per_um3": {"400 to 700 nm": 11, "700 to 1350 nm": 2.4}, "mean_interband_ε2_from_800_to_2500_nm": 30}, "ground_state": {"method": "r²SCAN+rVV10", "program": "dft", "energy_above_hull_meV_per_atom": 81, "magnetic_order": "none"}, "notes_on_the_results": {"notes": ["In this method it is a semimetal, whose few free carriers depend on how the Fermi level is smeared. Their plasma energy comes out about 0.7 eV (0.9 nearly perpendicular to the bc plane, 0.7 along b and 0.6 at 4° from c), which is too rough to count as a value, and the plasmon gets none either.", "Up to 8 eV, the mean ε₂ of the transitions between bands has a local peak of 48 at 1.4 eV. It is already over 1 at 0.3 eV, the lowest energy that is looked at, so no onset is given.", "At 633 nm, by axis, ε is −3.2 + 37i at 9° from c, −0.75 + 28i along b and 10 + 27i nearly perpendicular to the bc plane. Depending on the polarisation, the reflectance runs from 54 to 64%, a contrast of 10 points.", "The absorption of a small sphere of it in water has no strong, clear peak between 0.5 and 5 eV, but rises to 86 μm² per μm³ by 5 eV. The sphere's plasmon needs ε₁ near −3.5 and a small ε₂.", "From 1.58 eV to 2.72 eV, ε₁ is negative for one polarisation and positive for another, and that is the widest of several such stretches. But to count as hyperbolic it has to be larger in size than ε₂ in both, and no such range is 0.05 eV wide. Within that stretch it comes nearest at 2.25 eV, where ε is −7.3 + 32i at 7° from c and 5.6 + 25i nearly perpendicular to the bc plane.", "The remaining notes are on the crystal's structure and ground state.", "The ground state's bands, in r²SCAN+rVV10, touch or overlap only slightly, and that functional can close a real gap."]}, "run_times": {"this_property": ["r²SCAN+rVV10 single point with independent-particle optics (10 atoms, 120 k-points, 86 empty bands): 13 min on 16 vCPUs (AMD EPYC)."]}}